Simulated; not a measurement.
{"material": "a (001) superlattice of perovskite SrTiO₃ and CaTiO₃, with 2 and 2 planes of cations in turn, stress-free", "wanted": "its permittivity, soft modes and gap, as a capacitor's dielectric", "series": ["a (001) superlattice of perovskite SrTiO₃ and another oxide, with 2 and 2 planes of cations in turn, stress-free: that oxide changes", "a (001) superlattice of perovskite SrTiO₃ and CaTiO₃, stress-free: the number of planes of each changes", "a (hkl) superlattice of perovskite SrTiO₃ and CaTiO₃, with 2 and 2 planes of cations in turn, stress-free: the layers' plane changes"], "method": "Plane-wave PAW DFT in VASP 6.6.1 (a patched build, r10), at 0 K and without spin, in a neutral periodic cell, Sr₈Ca₈Ti₁₆O₄₈. It has a cutoff of 600 eV, mostly the GW potentials, a correction for Pulay stress, and 4 k-points, moved a quarter of a step off Γ. The learned potential PET-MAD searched for distortions from 34 shaken starts, and PBEsol relaxed its lowest 3 minima and went on from the lowest. Each functional relaxed the atoms and the lattice itself, and went on downhill wherever a vibration at Γ was unstable, alone or with a strain, whose stiffness was taken from the learned potential. So only distortions with this cell's period were tried. PBEsol then relaxed the cell again from forms in which some or all of its oppositely polarised chains of octahedra were made parallel. The other functionals relaxed PBEsol's lowest too, and each kept its own lowest. Force constants are by central differences: along all 237 directions in PBEsol, and along the soft and polar ones (31 in r²SCAN+rVV10 and 35 in the LDA) in the others, with PBEsol's between the rest. Optical permittivities and Born charges are by perturbation theory, which VASP doesn't have for meta-GGAs. So each permittivity that is labelled r²SCAN+rVV10 has that functional's structure and forces, but PBEsol's optical part and Born charges on that structure. For fields of 1 MV/cm, the atoms are relaxed at fixed strain under the field's forces on their zero-field Born charges, with the symmetry that the field leaves. Gaps are on a finer mesh through Γ. A hybrid's is for the r²SCAN+rVV10 structure, as PBEsol's gap there plus the hybrid's change from it on a coarse mesh. The dielectric-dependent hybrid is PBE0 with its share of exact exchange set to 1 over PBEsol's mean optical permittivity there.", "definitions": "Permittivities are relative and at fixed strain, for one domain with classical ions at 0 K, and have no part from moving walls, hopping defects or carriers. a, b and c are the conventional axes of the ideal perovskite structure, as this cell deforms them. Where it shears them, values along a, b and c are along the three perpendicular directions that lie nearest to them. A mean is a third of the trace. A numerical range is for every force constant being 0.1 eV/Å² stiffer or softer, and a permittivity is given as over a value where a direction that carries a dipole is too flat to resolve. The permittivity between two fields is the change in electric displacement over the change in field, each applied to the relaxed cell. An axis's soft mode is the lowest transverse vibration that gives at least a tenth of the ions' permittivity along it, or else the one that gives most. Where several give about a tenth, a slight change in the forces can change which that is. A negative frequency is an imaginary one. A polar distortion is one that allows a polarisation which the ions on their ideal sites wouldn't, and may be only a dopant's off-centring. Shifts are from the nearest ideal sites, less the anions' mean shift. Their polarisation has no part from the electrons, and includes that of the atoms that move around a dopant or vacancy, which isn't ferroelectricity. Space groups hold within 0.012 Å, and coordinations are Hoppe's effective ones. A cell's framework is the bonds of the cations on Ti's sites, up to 1.3 times each one's mean length. The cell counts as its phase while it keeps most of the ideal framework's bonds, gains few others, and keeps roughly its shape, so it may be tilted, distorted, or rebuilt around a dopant.", "known_errors": ["Against measurements, where the first method is judged by marks that were set beforehand. In these checks alone, a cell with any polar distortion counts as having a 1/ε of 0, since none of the measured crystals is ferroelectric.", "1/ε of titanates and KTaO₃ at room temperature, in r²SCAN+rVV10, PBEsol and the LDA: 5 values are off by a mean 46%, 61% and 32%, or with signs −43%, −61% and −12% (mark 20%). That misses. Scored again afterwards, with each polar cell's own permittivity: 5 values are off by a mean 36%, 42% and 32%, or with signs −33%, −41% and −12%.", "1/ε of rutile, titanates and BaZrO₃ under 50 K, in r²SCAN+rVV10, PBEsol and the LDA: 6 values are off by a mean 32%, 49% and 31%, or with signs −27%, −49% and −2.7% (mark 20%). That misses.", "1/ε between undoped oxides or their axes, in r²SCAN+rVV10, PBEsol and the LDA: 20 changes are off by 23%, 24% and 26% of their mean size (mark 50%); the sign is right in 20, 20 and 20 of 20 (mark 80%). That passes. Scored again afterwards, with each polar cell's own permittivity: 20 changes are off by 24%, 26% and 26% of their mean size; the sign is right in 20, 19 and 20 of 20.", "Whether a crystal, alloy or strained film is ferroelectric when cold, in r²SCAN+rVV10, PBEsol and the LDA: it's right in 17, 15 and 17 of 19 (mark 80%). That passes.", "SrTiO₃'s permittivity between ±1 MV/cm at room temperature, from a fit that is probably extrapolated, and which of two directions in rutile a field lowers more, in r²SCAN+rVV10, PBEsol and the LDA: 1 value is off by 39%, 54% and 17%, or with signs 39%, 54% and 17% (mark 30%); the sign is right in 1, 1 and 1 of 1 (mark 100%). That misses.", "Undoped oxides' soft modes at room temperature, in r²SCAN+rVV10, PBEsol and the LDA: 11 values are off by a mean 17%, 27% and 15%, or with signs −14%, −27% and −9% (mark 15%). That misses.", "Undoped oxides' lattice constants at room temperature, in r²SCAN+rVV10, PBEsol and the LDA: 12 values are off by a mean 0.2%, 0.3% and 1.2%, or with signs −0.2%, −0.3% and −1.2% (mark 0.5%). That passes.", "Undoped oxides' optical permittivity, which for the first method is PBEsol's on its structure, in r²SCAN+rVV10, PBEsol and the LDA: 7 values are off by a mean 15%, 16% and 15%, or with signs 15%, 16% and 15% (mark 10%). That misses.", "Undoped oxides' gaps, mostly optical ones, in HSE06, the dielectric-dependent hybrid, r²SCAN+rVV10, PBEsol and the LDA: 18 values are off by a mean 8%, 6%, 29%, 42% and 40%, or with signs −2.6%, 3.0%, −29%, −42% and −40% (mark 10%); 11 changes are off by 38%, 20%, 38%, 48% and 43% of their mean size (mark 50%); the sign is right in 10, 11, 10, 9 and 10 of 11 (mark 80%). That passes.", "No superlattice has a check against measurements.", "Undoped SrTiO₃ is slightly ferroelectric here in r²SCAN+rVV10 and PBEsol, but not in the LDA, so a change that undoes this can raise its permittivity. The real crystal isn't polar even when cold, because of its ions' quantum motion, which is left out here.", "A ferroelectric cell's permittivity is that of one frozen domain. So a dopant or strain that makes it more polar can lower it here, and yet raise it at room temperature, by bringing the Curie point nearer. No such permittivity has a check against measurements.", "A finer k-mesh moved a soft mode's force constant by up to 0.1 eV/Å² in rutile, anatase and SrTiO₃, which is about 3% of a permittivity of 100, and 30% of one of 1,000. Equivalent axes can differ by as much. Four cases were repeated whole on finer meshes, which moved their gaps by under 1%.", "In the first 63 repeats in Quantum ESPRESSO, with other potentials, PBEsol's 1/ε differed by a median 3%. Soft crystals differed more: KTaO₃'s permittivity was about 330 here and 2,500 there, and BaO's 109 and 75.", "The learned potential slightly favours polar forms. Of the first 135 cells that were searched again from another seed, two ended lower, by 1 and 4 meV per formula unit. "], "doubts": ["Some of these results are doubtful; see the notes after them."], "static_permittivity_normal_to_the_layers": {"r²SCAN+rVV10": 308, "PBEsol": 416, "LDA": 211}, "static_permittivity_along_a_b_c": {"r²SCAN+rVV10": [117, 117, 308], "PBEsol": [121, 121, 415], "LDA": [135, 135, 211]}, "mean_static_permittivity": {"r²SCAN+rVV10": 181, "PBEsol": 219, "LDA": 160}, "principal_static_permittivities": {"r²SCAN+rVV10": [112, 120, 311], "PBEsol": [115, 121, 422], "LDA": [129, 133, 217]}, "optical_permittivity_along_a_b_c": {"PBEsol on the r²SCAN+rVV10 structure": [6.1, 6.1, 6.2], "PBEsol": [6.06, 6.06, 6.17], "LDA": [6.2, 6.2, 6.25]}, "normal to the layers": {"static_permittivity's_numerical_range": {"r²SCAN+rVV10": [274, 354], "PBEsol": [351, 510], "LDA": [194, 232]}, "permittivity_between_fields_of_±1_MV_per_cm": {"r²SCAN+rVV10": 179, "PBEsol": 192, "LDA": 154}, "polarisation_gained_in_each_field_uC_per_cm2": {"r²SCAN+rVV10": [15.72, 15.72], "PBEsol": [16.92, 16.92], "LDA": [13.59, 13.59]}, "energy_stored_in_each_field_J_per_cm3": {"r²SCAN+rVV10": [6.22, 6.22], "PBEsol": [6.21, 6.21], "LDA": [5.9, 5.9]}}, "soft_mode_along_a_b_c_per_cm": {"r²SCAN+rVV10": [132, 132, 78], "PBEsol": [125, 125, 67], "LDA": [95, 95, 95]}, "its_share_of_the_ions'_permittivity": {"r²SCAN+rVV10": [0.1, 0.1, 0.27], "PBEsol": [0.23, 0.23, 0.7], "LDA": [0.1, 0.1, 0.61]}, "the_cell's_lowest_and_highest_optical_vibration_per_cm": {"PBEsol": [61, 820]}, "gap_eV": {"r²SCAN+rVV10": 2.48, "PBEsol": 2.08, "LDA": 2.09, "HSE06": 3.61, "dielectric-dependent hybrid": 3.54}, "dielectric-dependent_hybrid's_share_of_exact_exchange": 0.163, "space_group": {"r²SCAN+rVV10": "P2_1, with a polar distortion", "PBEsol": "P2_1, with a polar distortion", "LDA": "P2_1, with a polar distortion"}, "a_b_c_A": {"r²SCAN+rVV10": [3.864, 3.864, 3.846], "PBEsol": [3.86, 3.86, 3.837], "LDA": [3.821, 3.821, 3.802]}, "angles_deg": {"r²SCAN+rVV10": [89.9, 90.1, 90.3], "PBEsol": [89.9, 90.1, 90.3], "LDA": [89.8, 90.2, 90.3]}, "volume_per_formula_unit_A3": {"r²SCAN+rVV10": 57.42, "PBEsol": 57.19, "LDA": 55.5}, "mean_polar_shift_of_Ti_along_a_b_c_A": {"r²SCAN+rVV10": [-0.022, -0.022, 0.0], "PBEsol": [-0.025, -0.025, 0.0], "LDA": [-0.015, -0.015, 0.0]}, "polarisation_of_the_ions'_shifts_by_formal_charges_uC_per_cm2": {"r²SCAN+rVV10": 4.6, "PBEsol": 5.2, "LDA": 3.1}, "mean_angle_at_the_anions_that_join_octahedra_deg": {"r²SCAN+rVV10": 161.6, "PBEsol": 160.9, "LDA": 160.4}, "what_explains_them_in_r²SCAN+rVV10": {"by_element": {"Sr": {"mean_bond_A": 2.689, "shortest_bond_A": 2.473, "coordination": 10.6, "largest_shift_A": 0.02, "mean_PBEsol_born_charge_along_a_b_c_e": [2.54, 2.54, 2.51]}, "Ca": {"mean_bond_A": 2.508, "shortest_bond_A": 2.354, "coordination": 8.1, "largest_shift_A": 0.25, "mean_PBEsol_born_charge_along_a_b_c_e": [2.49, 2.49, 2.44]}, "Ti": {"mean_bond_A": 1.947, "shortest_bond_A": 1.865, "coordination": 5.8, "largest_shift_A": 0.13, "mean_PBEsol_born_charge_along_a_b_c_e": [6.78, 6.78, 6.98]}, "O": {"largest_shift_A": 0.45, "mean_PBEsol_born_charge_along_a_b_c_e": [-3.1, -3.1, -3.15]}}, "framework's_bonds": {"ideal": 96, "lost": 0, "new": 0}, "valence_edge": {"over_the_mean_potential_at_the_oxygen_cores_eV": 122.05, "elements'_shares": {"O": 0.98}}, "conduction_edge": {"over_the_mean_potential_at_the_oxygen_cores_eV": 124.53, "elements'_shares": {"Ti": 0.95}}}, "changes": {"from": "perovskite SrTiO₃, stress-free", "1000 over the mean static permittivity": {"r²SCAN+rVV10": 4.0, "PBEsol": 1.5, "LDA": 4.8, "methods_agree_on_the_sign": "yes"}, "the gap, in eV": {"r²SCAN+rVV10": 0.1, "PBEsol": -0.04, "LDA": 0.11, "HSE06": 0.12, "dielectric-dependent hybrid": 0.12, "methods_agree_on_the_sign": "no"}}, "r²SCAN+rVV10_structure": {"cell_A": [[7.728, -0.017, -0.008], [-0.017, 7.728, 0.008], [-0.015, 0.015, 15.383]], "fractional_positions": {"Sr": "0.9993 0.0014 0.9997; 0.0011 0.9989 0.2504; 0.9989 0.5011 0.9996; 0.0014 0.4993 0.2503; 0.4989 0.0011 0.9996; 0.5014 0.9993 0.2503; 0.4993 0.5014 0.9997; 0.5011 0.4989 0.2504", "Ca": "0.9811 0.0214 0.5011; 0.0170 0.9737 0.7490; 0.9737 0.5170 0.5010; 0.0214 0.4811 0.7489; 0.4737 0.0170 0.5010; 0.5214 0.9811 0.7489; 0.4811 0.5214 0.5011; 0.5170 0.4737 0.7490", "Ti": "0.2501 0.2502 0.1250; 0.2437 0.2614 0.3801; 0.2410 0.2442 0.6238; 0.2553 0.2382 0.8701; 0.2502 0.7501 0.1250; 0.2382 0.7553 0.3799; 0.2442 0.7410 0.6262; 0.2614 0.7437 0.8699; 0.7502 0.2501 0.1250; 0.7382 0.2553 0.3799; 0.7442 0.2410 0.6262; 0.7614 0.2437 0.8699; 0.7501 0.7502 0.1250; 0.7437 0.7614 0.3801; 0.7410 0.7442 0.6238; 0.7553 0.7382 0.8701", "O": "0.2700 0.2686 0.9976; 0.0003 0.2456 0.1160; 0.2551 0.0004 0.1161; 0.2307 0.2325 0.2525; 0.0016 0.2811 0.3950; 0.2198 0.9995 0.3950; 0.2971 0.2779 0.5025; 0.0029 0.2939 0.6056; 0.2101 0.0030 0.6053; 0.2061 0.2237 0.7473; 0.0003 0.2808 0.8832; 0.2202 0.0008 0.8835; 0.2325 0.7307 0.9975; 0.0004 0.7551 0.1339; 0.2456 0.5003 0.1340; 0.2686 0.7700 0.2524; 0.0008 0.7202 0.3665; 0.2808 0.5003 0.3668; 0.2237 0.7061 0.5027; 0.0030 0.7101 0.6447; 0.2939 0.5029 0.6444; 0.2779 0.7971 0.7475; 0.9995 0.7198 0.8550; 0.2811 0.5016 0.8550; 0.7325 0.2307 0.9975; 0.5004 0.2551 0.1339; 0.7456 0.0003 0.1340; 0.7686 0.2700 0.2524; 0.5008 0.2202 0.3665; 0.7808 0.0003 0.3668; 0.7237 0.2061 0.5027; 0.5030 0.2101 0.6447; 0.7939 0.0029 0.6444; 0.7779 0.2971 0.7475; 0.4995 0.2198 0.8550; 0.7811 0.0016 0.8550; 0.7700 0.7686 0.9976; 0.5003 0.7456 0.1160; 0.7551 0.5004 0.1161; 0.7307 0.7325 0.2525; 0.5016 0.7811 0.3950; 0.7198 0.4995 0.3950; 0.7971 0.7779 0.5025; 0.5029 0.7939 0.6056; 0.7101 0.5030 0.6053; 0.7061 0.7237 0.7473; 0.5003 0.7808 0.8832; 0.7202 0.5008 0.8835"}}, "notes_on_the_results": {"doubts": ["In r²SCAN+rVV10, PBEsol and the LDA the cell is polar, so its permittivity may be a frozen ferroelectric's, and far from that at room temperature."]}, "run_times": ["a search with the learned potential PET-MAD, 3 runs (20 to 80 atoms): 93 to 487 s each on 16 vCPUs (AMD EPYC).", "PBEsol relaxation in VASP, 52 runs (80 atoms): 919 to 2,455 s each on 32 vCPUs (AMD EPYC, Intel Xeon).", "PBEsol forces on displaced atoms in VASP, 32 runs (80 atoms): 1,965 to 4,912 s each on 32 vCPUs (AMD EPYC, Intel Xeon).", "a relaxation in VASP, with no result as it passed its time limit: 7,204 s on 32 vCPUs (AMD EPYC).", "r²SCAN+rVV10 relaxation in VASP, 3 runs (80 atoms): 2,279 to 6,060 s each on 32 vCPUs (AMD EPYC, Intel Xeon).", "PBEsol permittivity and Born charges by perturbation theory in VASP, 4 runs (80 atoms): 9,366 to 10,615 s each on 32 vCPUs (AMD EPYC).", "r²SCAN+rVV10 forces on displaced atoms in VASP, 29 runs (80 atoms): 1,192 to 3,828 s each on 32 vCPUs (AMD EPYC, Intel Xeon).", "r²SCAN+rVV10 relaxation under constant forces in VASP, 6 runs (80 atoms): 3,255 to 7,030 s each on 32 vCPUs (AMD EPYC, Intel Xeon).", "PBEsol relaxation under constant forces in VASP, 6 runs (80 atoms): 887 to 1,523 s each on 32 vCPUs (AMD EPYC, Intel Xeon).", "LDA relaxation in VASP, 7 runs (80 atoms): 805 to 1,585 s each on 32 vCPUs (AMD EPYC, Intel Xeon).", "LDA forces on displaced atoms in VASP, 14 runs (80 atoms): 1,695 to 3,392 s each on 32 vCPUs (AMD EPYC, Intel Xeon).", "LDA permittivity and Born charges by perturbation theory in VASP, 2 runs (80 atoms): 9,448 to 9,479 s each on 32 vCPUs (Intel Xeon).", "LDA relaxation under constant forces in VASP, 3 runs (80 atoms): 747 to 1,585 s each on 32 vCPUs (Intel Xeon).", "r²SCAN+rVV10 levels on a fine mesh in VASP (80 atoms): 2,551 s on 32 vCPUs (Intel Xeon).", "PBEsol levels on a fine mesh in VASP, 2 runs (80 atoms): 2,112 to 2,252 s each on 32 vCPUs (AMD EPYC).", "LDA levels on a fine mesh in VASP (80 atoms): 2,160 s on 32 vCPUs (AMD EPYC).", "HSE06 single point in VASP, 3 runs (20 to 80 atoms): 371 to 4,195 s each on 32 vCPUs (AMD EPYC, Intel Xeon).", "dielectric-dependent hybrid single point in VASP (80 atoms): 4,393 s on 32 vCPUs (AMD EPYC).", "PBEsol relaxation in VASP, 4 runs (20 atoms): 103 to 316 s each on 16 vCPUs (AMD EPYC, Intel Xeon).", "PBEsol forces on displaced atoms in VASP, 4 runs (20 atoms): 582 to 1,289 s each on 16 vCPUs (AMD EPYC).", "r²SCAN+rVV10 relaxation in VASP, 3 runs (20 atoms): 293 to 1,237 s each on 16 vCPUs (AMD EPYC).", "PBEsol permittivity and Born charges by perturbation theory in VASP, 2 runs (20 atoms): 872 to 1,308 s each on 16 vCPUs (AMD EPYC).", "r²SCAN+rVV10 forces on displaced atoms in VASP, 6 runs (20 atoms): 498 to 1,066 s each on 16 vCPUs (AMD EPYC, Intel Xeon).", "LDA relaxation in VASP, 2 runs (20 atoms): 141 to 856 s each on 16 vCPUs (AMD EPYC).", "LDA forces on displaced atoms in VASP, 4 runs (20 atoms): 135 to 623 s each on 16 vCPUs (AMD EPYC).", "PBEsol levels on a fine mesh in VASP, 2 runs (20 atoms): 107 to 176 s each on 16 vCPUs (AMD EPYC, Intel Xeon)."]}